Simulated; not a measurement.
{"formula": "Cu2ScGaO4", "space_group": "P-3m1", "property": "point defect", "of": {"defect": "Sc vacancy"}, "method": {"name": "HSE06 supercell at one k-point, with the atoms held where r²SCAN left them after a search in PBEsol, and corrected for its size", "program": "VASP 6.6.1, with our DFT code for the band gap and the permittivities, and pydefect 0.10.1 for the correction", "known_error": "This sort of defect wasn't checked systematically, but donors' levels deeper than 0.1 eV were 0.3 eV from measured ones on average, and anion vacancies' 0.5 eV; it binds localised holes less deeply than our study in r²SCAN, by up to 2 eV in the widest gaps."}, "notes": ["Charges from +1 to −3 were calculated, in a supercell of 96 atoms whose images lie 10.7 Å apart. There, at one mean-value k-point, away from Γ, VASP relaxed 20 defect structures with PBEsol, and then, with r²SCAN, the best at each charge that the defect held. A relaxation stops, often at its first step in the second functional, once it is predicted to gain under 4 meV more in the first or 8 meV in the second, and that gain is counted. One that runs out of steps may have up to 50 meV left. The size correction (after Kumagai and Oba) uses a static permittivity of 7.4 to 13.1 by axis.", "At a charge of −1 or above, the vacancy's holes can bond the anions around it in many ways. So further starting structures brought those anions together, or moved one towards the empty site. The most promising new structures, if any, were also relaxed in r²SCAN, and count where it finds them clearly lower. A still lower one isn't ruled out.", "The remaining notes are on the crystal's structure and ground state.", "r²SCAN binds monovalent Cu in oxides too weakly against divalent Cu and the metal, by about 0.1 eV for each Cu atom in our test against measurement. So it makes Cu₂O unstable against CuO and Cu, though the real one is stable.", "r²SCAN puts Cu's and Ag's filled d levels too high, so such a compound's gap is typically 0.8 to 1.5 eV too narrow, and can close."], "caution": "Some of these results are doubtful; see the notes after them.", "values": {"host_band_gap_eV": 2.52, "stable_charges": null, "transition_levels": [{"charges": "0/-1", "above_valence_band_eV": null, "below_conduction_band_eV": null}, {"charges": "-1/-2", "above_valence_band_eV": null, "below_conduction_band_eV": null}, {"charges": "-2/-3", "above_valence_band_eV": 0.99, "below_conduction_band_eV": 1.53}]}, "structure": {"cell": {"a": 3.092, "c": 11.411}, "sites": [["Cu", "2d", "1/3", "2/3", 0.2538], ["Sc", "1a", 0, 0, 0], ["Ga", "1b", 0, 0, 0.5], ["O", "2d", "1/3", "2/3", 0.0937], ["O", "2d", "1/3", "2/3", 0.4154]], "relaxed_in": "r²SCAN", "starting_structure": "a calculated one from the Open Quantum Materials Database"}, "ground_state": {"method": "r²SCAN", "program": "our DFT code", "energy_above_hull_meV_per_atom": 38, "magnetic_order": "none"}, "notes_on_the_results": {"notes": ["VASP then ran HSE06 on three of the defect's structures and on the perfect cell, with the atoms held. Those are the states that were stable in r²SCAN or might become so, and the hybrid hasn't tested any other charge. The valence-band top is the perfect cell's highest level, moved by r²SCAN's step from its k-point to the true top, and the gap of 2.5 eV is HSE06's by our DFT code.", "As the Fermi level rises through the gap, the defect's charge seems to go from 0 to −1, then −2, then −3. (0/−1) isn't settled: at a charge of 0, a further hole may well be held like the one before it, but this method can't show by how much. (−1/−2) isn't settled: at a charge of −1, a further hole may well be held like the one before it, but this method can't show by how much. (−2/−3) lies 0.99 eV above the valence-band top and 1.53 eV below the conduction-band bottom. It isn't known whether the defect can turn positive.", "Counting from the valence-band top, the study from r²SCAN's energies, in the same gap, has (0/−1) not settled; (−1/−2) not settled; (−2/−3) at 1.10 eV. That study's energy at a charge of −2 isn't plain r²SCAN's, whose self-interaction tends to spread a carrier. The trapped hole's energy is taken from its orbital, as calculated in the same structure without that carrier. Not all of that study's levels are settled.", "At a charge of −3, its 6 nearest O (at first 2.08 Å away) move about 0.2 Å outwards. At a charge of −2, with one unpaired electron and 37% of the atoms' spin on one Cu, its 6 nearest O (at first 2.08 Å away) move about 0.2 Å outwards.", "At a charge of −2 a carrier has a wide orbital, which in so small a cell gains up to 0.12 eV too much by exchange with itself, so it may be bound that much less. With self-interaction taken out, the study in r²SCAN traps a hole 1.10 eV from the valence-band top, at a charge of −2. Methods can differ by half an eV or more on such a carrier, even on one structure.", "The study in r²SCAN has these doubts, which the hybrid hasn't tested. With the Fermi level at the valence-band top, Cu on Sc's site and a distant vacancy of Cu together cost 2.7 eV less, so there this vacancy may turn into such a pair.", "HSE06 often makes so wide a gap too narrow, by a few tenths of an eV or, in the widest, by over 2 eV, so levels may lie further from one edge or both than is given, and one just inside the true gap may be missed."]}, "run_times": {"this_property": ["Our DFT code, r²SCAN single point (8 atoms, 144 k-points): 5 s on 4 vCPUs (AMD EPYC).", "Our DFT code, HSE06 single point with band energies (8 atoms, 225 k-points, bands at 3 k-points): 69 s on 16 vCPUs (AMD EPYC).", "Our DFT code, r²SCAN single point with band energies (8 atoms, 225 k-points, bands at 4 k-points): 9 s on 4 vCPUs (AMD EPYC).", "Our DFT code, r²SCAN DFPT Γ-point phonons, permittivity and Born charges with their ground state (8 atoms, 225 k-points, further k-points of its own for the field's response): 17 s on 16 vCPUs (AMD EPYC).", "pydefect, finite-size charge corrections, 31 runs: 2 to 5 s each on 4 vCPUs, summing to 72 s.", "Its runs, timed or not, include those on the perfect crystal, and the semilocal search for the defect's structures."]}}